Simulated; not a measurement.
{"formula": "YSc2MgGa4", "space_group": "R-3m", "property": "plasma frequency and Fermi velocity", "method": {"name": "r²SCAN", "program": "The DFT code and BoltzTraP2 26.3.1", "known_error": "In our tests on 28 metals, its plasma frequencies missed the measured ones by 13% in the median and were mostly too high, most of all in the magnets Fe and FeSn, at 1.7 and 2.6 times the measured."}, "notes": ["BoltzTraP2 interpolated the bands from 144 irreducible k-points. The sums over the Fermi surface are at 300 K, without spin–orbit coupling. The plasma frequency is Drude's, unscreened. All electrons are taken to have one mean free path λ, which isn't calculated. Correlations that make electrons heavier are left out."], "values": {"plasma_frequency_eV": 4.3, "rms_fermi_velocity_1e5_m_per_s": 5.31, "resistivity_times_mean_free_path_1e-16_ohm_m2": 14.9, "lowest_plasma_frequency_eV": 4.13, "highest_plasma_frequency_eV": 4.63, "resistivity_times_mean_free_path_along_best_axis_1e-16_ohm_m2": 12.8, "resistivity_times_mean_free_path_along_worst_axis_1e-16_ohm_m2": 16.3}, "structure": {"cell": {"a": 4.756, "c": 24.196}, "sites": [["Y", "3a", 0, 0, 0], ["Sc", "6c", 0, 0, 0.2434], ["Mg", "3b", 0, 0, 0.5], ["Ga", "6c", 0, 0, 0.1255], ["Ga", "6c", 0, 0, 0.3786]], "relaxed_in": "r²SCAN", "starting_structure": "a calculated one from the Alexandria database"}, "ground_state": {"method": "r²SCAN", "program": "dft", "energy_above_hull_meV_per_atom": 138, "magnetic_order": "none"}, "notes_on_the_results": {"notes": ["The plasma frequency is 4.13 eV in the ab plane and 4.63 along c, with a root mean square of 4.30. On their own k-mesh, these sums have 0.50 states per eV and atom at the Fermi level.", "The resistivity times λ is 16.3 × 10⁻¹⁶ Ω m² in the ab plane and 12.8 along c, with a harmonic mean of 14.9."]}, "run_times": {"this_property": ["r²SCAN single point with band energies, 2 runs (8 atoms, 256 k-points): 24 s (bands at 58 k-points) and 29 s (bands at 144 k-points) on 4 vCPUs (Intel Xeon).", "r²SCAN single point with band energies (8 atoms, 256 k-points, bands at 320 k-points): 24 s on 16 vCPUs (Intel Xeon).", "BoltzTraP2, band interpolation and Boltzmann transport, 2 runs (8 atoms): 6 s (5 bands, 58 irreducible k-points) and 8 s (6 bands, 144 irreducible k-points) on 4 vCPUs (AMD EPYC).", "Together these used 11 vCPU-minutes."]}}